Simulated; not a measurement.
{"formula": "Sn2TeSe6", "space_group": "C2/m", "property": "point defect", "of": {"defect": "Sn on Te's site"}, "method": {"name": "DD-RSH-CAM supercell at one k-point, with the atoms held where r²SCAN+rVV10 left them after a search in PBEsol, and corrected for its size", "program": "VASP 6.6.1, with our DFT code for the band gap and the permittivities, and pydefect 0.10.1 for the correction"}, "notes": ["Charges from 0 to −2 were calculated, in a supercell of 54 atoms whose images lie 11.6 Å apart. There, at one mean-value k-point, away from Γ, VASP relaxed eight defect structures with PBEsol, and then, with r²SCAN+rVV10, the best at each charge that the defect held. A relaxation stops, often at its first step in the second functional, once it is predicted to gain under 4 meV more in the first or 8 meV in the second, and that gain is counted. One that runs out of steps may have up to 50 meV left. The size correction (after Kumagai and Oba) uses a static permittivity of 9 to 66 by axis.", "Only the nearest neighbours are listed, so longer bonds may be left out."], "caution": "The crystal's structure or ground state is in some doubt; see the notes after the results.", "structure": {"cell": {"a": 16.674, "b": 3.864, "c": 7.734, "beta": 103.06}, "sites": [["Sn", "4i", 0.3327, 0, 0.6649], ["Te", "2a", 0, 0, 0], ["Se", "4i", 0.1725, 0, 0.0898], ["Se", "4i", 0.166, 0, 0.5824], ["Se", "4i", 0.5002, 0, 0.7376]], "relaxed_in": "r²SCAN+rVV10", "starting_structure": "a calculated one from the Alexandria database"}, "values": {"host_band_gap_eV": 0.63, "stable_charges": [0], "further_charges_may_be_stable": true, "transition_levels": []}, "ground_state": {"method": "r²SCAN+rVV10", "program": "our DFT code", "energy_above_hull_meV_per_atom": 8, "magnetic_order": "none"}, "notes_on_the_results": {"notes": ["VASP then ran DD-RSH-CAM on one of the defect's structures and on the perfect cell, with the atoms held. Those are the states that were stable in r²SCAN or might become so, and the hybrid hasn't tested any other charge. The valence-band top is the perfect cell's highest level, moved by r²SCAN's step from its k-point to the true top, and the gap of 0.6 eV is DD-RSH-CAM's by our DFT code. These values leave out spin–orbit coupling, which hardly changes the ground state's gap. DD-RSH-CAM's share of exact exchange falls from 100% at short range to 8% at long range, which is the inverse of the crystal's electronic permittivity, and is half way between at 0.4 Å.", "The defect is neutral at every Fermi level, with no level found in the gap. No positive state was found to be stable in the gap. No negative state was found to be stable in the gap.", "Counting from the valence-band top, the study from r²SCAN+rVV10's energies, in HSE06's gap of 0.6 eV, has no level in the gap.", "At a charge of 0, it has 6 Se at 2.72 Å, where Te had 6 Se at 2.80 Å.", "No run was made at a positive charge, since the search stops where PBEsol shows no level of the defect's own for more holes, so such a state isn't ruled out.", "The remaining notes are on the crystal's structure and ground state.", "In r²SCAN+rVV10, a gap as narrow as this crystal's is often half the real one, or less."], "on_the_method": {"known_error": "This sort of defect wasn't checked systematically, but donors' levels deeper than 0.1 eV were 0.4 eV from measured ones on average, and anion vacancies' 0.2 eV."}}, "run_times": {"this_property": ["Our DFT code, r²SCAN DFPT permittivity and Born charges with their ground state (9 atoms, 96 k-points, 288-point k-mesh for the density and further k-points of its own for the field's response): 2.0 min on 16 vCPUs (AMD EPYC).", "Our DFT code, RPA@r²SCAN dielectric matrix at one q-point with its ground state (9 atoms, 3 k-points, 1,012 empty bands, 150 eV screening cutoff): 17 s on 16 vCPUs (Intel Xeon).", "Our DFT code, DD-RSH-CAM single point (9 atoms, 80 k-points): 4.4 min on 16 vCPUs (Intel Xeon).", "Our DFT code, DD-RSH-CAM's screened stand-in single point with band energies (9 atoms, 80 k-points, bands at 6 k-points): 5.5 min on 16 vCPUs (Intel Xeon).", "Our DFT code, r²SCAN single point, 2 runs (9 atoms): 8 s (36 k-points) and 15 s (160 k-points) on 4 vCPUs (AMD EPYC).", "Our DFT code, r²SCAN single point with band energies (9 atoms, 96 k-points, bands at 170 k-points): 19 s on 16 vCPUs (AMD EPYC).", "Our DFT code, r²SCAN single point with band energies (9 atoms, 96 k-points, bands at 53 k-points): 19 s on 4 vCPUs (AMD EPYC).", "Our DFT code, HSE06 single point with band energies (9 atoms, 80 k-points, bands at 6 k-points): 4.0 min on 16 vCPUs (Intel Xeon).", "Our DFT code, r²SCAN single point with band energies (9 atoms, 96 k-points, bands at 4 k-points): 20 s on 4 vCPUs (Intel Xeon).", "Our DFT code, r²SCAN DFPT Γ-point phonons, permittivity and Born charges with their ground state (9 atoms, 96 k-points, 288-point k-mesh for the density and further k-points of its own for the field's response): 4.3 min on 16 vCPUs (Intel Xeon).", "pydefect, finite-size charge corrections, 5 runs: 2 to 3 s each on 4 vCPUs (AMD EPYC), summing to 11 s.", "Its runs, timed or not, include those on the perfect crystal, and the semilocal search for the defect's structures."]}}